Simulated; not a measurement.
{"material": "amorphous Zr₈₃Lu₁₇ oxide", "family": "amorphous high-κ oxides", "design": {"base": "Zr", "second": "Lu", "second_percent": 17, "third": null, "third_percent": 0, "fourth": null, "fourth_percent": 0, "nitrogen": 0}, "nominal_atomic_percent": {"Lu": 5.83, "O": 65.69, "Zr": 28.47}, "method": "One cell of this glass, which learned potentials quenched from the melt and DFT then relaxed. One cell's values scatter about the glass's. Springs kept the hot anions from pairing. So fast a quench leaves more disorder than a real glass has, and the composition may really crystallise or unmix. VASP then calculated the cells in r²SCAN+rVV10 at one k-point, without spin. A cell counts as relaxed if no force is over 0.15 eV/Å. A learned potential proposes how the ions follow a strain or a field, and directions in which it slides are pinned. That can leave one cell's modulus a fifth too high. The moduli are Voigt's averages, an upper bound. Neighbours are counted within 1.32 times the cation's usual distance to its three nearest anions, and their means are over the cations. The mean bond length averages each kind of bond's median. The formation energy is from the elements' crystals and molecules, whose runs had their own cutoff and k-meshes, with no correction. The electrons' responses are plain r²SCAN's. The spectrum is of independent electrons on a finer mesh, with the empty bands raised by HSE06's shift. Tauc's line is fitted where α is 30,000 to 200,000 per cm, and no gap is given where it ends well below the cells' lowest transitions. The index is at 633 nm, from ε∞ in a finite field, with that spectrum's dispersion.", "check_against_measurements": {"summary": "Against measurements on dense films and bulk glasses of oxides and oxynitrides, this method's mean error, and its root-mean-square error in a change, were: density 1% low and 5% (45 cases); Young's modulus 18% low and 21% (29 cases); index 1% high and 3% (34 cases); dielectric constant κ 3% low and 37% (76 cases); Tauc gap 13% low and 23% (31 cases, and 1 with no value). Over amorphous materials of all sorts, they were 1% high and 2% for 50 bond lengths, and 1% high and 13% for 53 coordination numbers. No formation energy or thermal conductivity was compared.", "properties": {"density": {"bar": "met", "least_change_taken_as_resolved": "12%"}, "Young's modulus": {"bar": "missed, with an error in a change of 21% (23% among films), against a bar of 11% and 64% for predicting no change", "least_change_taken_as_resolved": "26%"}, "refractive index": {"bar": "missed, with an error in a change of 4.1% among films, against a bar of 3.5% and 19% for predicting no change", "least_change_taken_as_resolved": "7%"}, "dielectric constant κ": {"bar": "missed, with an error in a change of 37% (45% among films), against a bar of 15% and 90% for predicting no change", "least_change_taken_as_resolved": "57%"}, "Tauc gap": {"bar": "missed, with an error in a change of 23%, against a bar of 9% and 39% for predicting no change", "least_change_taken_as_resolved": "26%"}, "mean bond length": {"bar": "missed, with an error in a change of 2.7% among films, against a bar of 2% and 22% for predicting no change", "least_change_taken_as_resolved": "4%"}, "mean coordination number": {"bar": "missed, with an error in a change of 13% (15% among films), against a bar of 10% and 69% for predicting no change", "least_change_taken_as_resolved": "17%"}}}, "known_limit": "In the comparison with measurements, five of nine films with much La or Zr had a calculated κ of 1.6 to 1.8 times the measured one, though two of LaLuO₃ had a third too little. So a rise in κ that comes from adding either may not be real.", "atoms_in_the_cell": {"Lu": 6, "O": 67, "Zr": 29}, "density_g_per_cm3": 5.988, "youngs_modulus_gpa": 126.1, "mean_coordination": 6.314, "mean_bond_length_angstrom": 2.141, "formation_energy_ev_per_atom": -3.678, "static_dielectric_constant": 23.145, "refractive_index": 2.136, "tauc_gap_ev": 5.222, "bulk_modulus_gpa": 115.276, "shear_modulus_gpa": 47.849, "electronic_dielectric_constant": 4.411, "hse06_gap_between_levels_at_gamma_ev": 5.142, "failures": [], "structure_from_the_learned_potential": {"cubic_cell_side_angstrom": 10.981, "positions_angstrom": {"Lu": [[7.698, 3.415, 9.323], [1.661, 6.16, 0.613], [2.077, 10.789, 9.533], [7.146, 1.452, 0.796], [2.174, 7.078, 7.841], [10.454, 1.745, 8.118]], "O": [[9.03, 2.35, 1.443], [9.843, 10.118, 8.436], [5.869, 3.312, 8.174], [3.609, 10.506, 0.329], [5.496, 0.728, 6.619], [4.252, 10.596, 3.838], [5.1, 8.659, 2.14], [10.639, 3.112, 3.802], [8.258, 1.195, 7.372], [5.744, 5.455, 10.004], [4.919, 4.546, 2.608], [3.682, 7.766, 9.31], [0.104, 0.139, 4.93], [0.568, 1.342, 10.056], [9.996, 7.076, 8.139], [6.357, 0.953, 9.674], [4.321, 6.635, 4.271], [8.623, 5.318, 9.872], [2.901, 4.579, 10.667], [10.182, 5.836, 4.664], [4.055, 10.484, 8.495], [6.448, 6.879, 7.789], [6.872, 6.144, 3.897], [3.145, 1.847, 9.517], [4.134, 6.418, 0.973], [3.472, 2.455, 6.764], [1.017, 5.411, 2.55], [9.0, 1.752, 9.811], [7.101, 6.84, 1.319], [1.186, 0.528, 7.648], [7.699, 0.201, 4.409], [5.928, 8.529, 10.156], [9.842, 9.25, 6.003], [5.324, 2.415, 4.661], [9.362, 3.836, 7.779], [0.57, 5.341, 6.926], [9.04, 5.362, 2.244], [1.266, 8.987, 8.469], [0.18, 4.398, 0.067], [3.566, 2.494, 1.099], [5.788, 0.518, 2.048], [10.705, 7.609, 0.77], [0.939, 6.588, 9.599], [0.318, 2.68, 6.245], [2.425, 4.724, 5.045], [3.195, 5.148, 7.904], [8.132, 3.318, 5.316], [10.451, 8.263, 3.466], [7.044, 9.555, 7.781], [8.42, 10.752, 0.235], [10.326, 10.859, 2.461], [1.889, 10.79, 2.472], [8.088, 7.36, 5.649], [0.927, 3.504, 8.779], [0.34, 10.029, 0.031], [2.113, 7.97, 3.346], [2.693, 10.276, 5.813], [5.414, 4.999, 6.029], [2.187, 8.256, 0.683], [8.539, 8.368, 9.703], [7.94, 8.846, 3.173], [0.732, 2.173, 1.509], [6.375, 3.27, 0.153], [2.721, 1.941, 3.907], [4.179, 7.782, 6.693], [5.637, 8.822, 4.912], [1.642, 7.877, 5.849]], "Zr": [[10.302, 3.946, 1.938], [6.246, 9.96, 3.333], [0.755, 9.049, 1.935], [0.772, 9.898, 6.635], [5.434, 6.66, 2.516], [3.849, 0.999, 5.395], [8.746, 6.861, 3.447], [3.682, 0.665, 1.985], [9.918, 4.041, 5.686], [10.523, 5.163, 8.942], [3.436, 8.649, 4.798], [7.287, 6.875, 10.381], [9.463, 9.999, 4.129], [6.084, 6.945, 5.642], [4.68, 4.258, 0.591], [7.171, 1.653, 5.758], [4.123, 8.482, 0.254], [10.184, 0.844, 0.511], [5.13, 5.199, 8.096], [0.804, 1.398, 3.512], [4.793, 1.462, 8.475], [1.17, 6.325, 4.345], [5.128, 8.809, 8.244], [8.655, 8.278, 7.346], [10.661, 8.372, 9.873], [4.348, 4.198, 4.52], [8.041, 10.758, 9.17], [1.78, 2.899, 10.733], [1.9, 3.75, 6.998]]}}, "structure_relaxed_by_dft": {"cubic_cell_side_angstrom": 10.975, "positions_angstrom": {"Lu": [[7.704, 3.244, 9.142], [1.708, 6.188, 0.606], [2.06, 10.734, 9.574], [7.135, 1.549, 0.814], [2.154, 7.037, 7.818], [10.421, 1.646, 8.126]], "O": [[9.018, 2.397, 1.489], [9.764, 10.2, 8.459], [5.797, 3.3, 8.123], [3.653, 10.519, 0.329], [5.479, 0.691, 6.611], [4.267, 10.573, 3.823], [5.145, 8.663, 2.115], [10.645, 3.142, 3.803], [8.149, 1.357, 7.463], [5.612, 5.525, 9.976], [4.937, 4.546, 2.582], [3.679, 7.769, 9.279], [0.162, 0.138, 4.936], [0.563, 1.314, 10.083], [9.925, 7.041, 8.184], [6.354, 0.983, 9.678], [4.301, 6.613, 4.246], [8.547, 5.233, 9.808], [2.887, 4.575, 10.613], [10.239, 5.848, 4.699], [4.023, 10.468, 8.494], [6.479, 6.866, 7.801], [6.885, 6.18, 3.871], [3.128, 1.825, 9.54], [4.046, 6.444, 1.003], [3.432, 2.365, 6.812], [1.047, 5.402, 2.533], [8.989, 1.677, 9.89], [6.999, 6.745, 1.182], [1.211, 0.493, 7.652], [7.717, 0.202, 4.458], [5.937, 8.588, 10.108], [9.881, 9.256, 6.023], [5.33, 2.438, 4.704], [9.386, 3.793, 7.76], [0.563, 5.309, 6.981], [9.054, 5.428, 2.273], [1.209, 8.957, 8.45], [0.163, 4.413, 0.059], [3.541, 2.516, 1.103], [5.803, 0.581, 2.095], [10.729, 7.584, 0.79], [0.923, 6.573, 9.586], [0.323, 2.633, 6.233], [2.409, 4.709, 5.063], [3.184, 5.112, 7.874], [8.144, 3.333, 5.31], [10.491, 8.288, 3.483], [7.041, 9.549, 7.772], [8.351, 10.746, 0.375], [10.339, 10.897, 2.5], [1.905, 10.817, 2.464], [8.112, 7.354, 5.663], [0.908, 3.447, 8.787], [0.276, 10.022, 0.056], [2.146, 7.983, 3.282], [2.762, 10.232, 5.819], [5.409, 5.002, 5.995], [2.179, 8.335, 0.584], [8.532, 8.399, 9.727], [7.98, 8.848, 3.191], [0.716, 2.202, 1.525], [6.34, 3.32, 0.049], [2.761, 1.971, 3.902], [4.221, 7.738, 6.663], [5.663, 8.796, 4.866], [1.68, 7.855, 5.808]], "Zr": [[10.287, 3.985, 1.931], [6.286, 9.971, 3.314], [0.774, 9.068, 1.935], [0.85, 9.882, 6.581], [5.455, 6.654, 2.488], [3.86, 0.979, 5.388], [8.799, 6.885, 3.538], [3.703, 0.685, 1.977], [9.944, 4.029, 5.69], [10.497, 5.127, 8.966], [3.486, 8.624, 4.736], [7.259, 6.811, 10.255], [9.483, 10.019, 4.155], [6.099, 6.93, 5.634], [4.664, 4.279, 0.558], [7.141, 1.687, 5.764], [4.151, 8.484, 0.238], [10.163, 0.852, 0.558], [5.113, 5.198, 8.064], [0.821, 1.443, 3.524], [4.757, 1.442, 8.474], [1.217, 6.319, 4.314], [5.116, 8.817, 8.206], [8.665, 8.313, 7.353], [10.648, 8.343, 9.892], [4.325, 4.205, 4.48], [7.975, 10.657, 9.316], [1.766, 2.894, 10.73], [1.89, 3.696, 7.024]]}}, "run_times": ["melt and quench on the learned potential PET-MAD-S 1.6 (with VASP's single points, to correct its pressure), 6 runs (99 to 102 atoms): 8,993 to 13,528 s each on 4 vCPUs (AMD EPYC).", "r²SCAN+rVV10 relaxation in VASP, 6 runs (99 to 102 atoms): 763 to 3,246 s each on 16 vCPUs (AMD EPYC, Intel Xeon).", "r²SCAN response to a field in VASP, 4 runs (99 to 102 atoms): 1,549 to 2,970 s each on 16 vCPUs (AMD EPYC, Intel Xeon).", "r²SCAN+rVV10 force constants in VASP, 4 runs (99 to 102 atoms): 691 to 1,142 s each on 16 vCPUs (AMD EPYC, Intel Xeon).", "r²SCAN+rVV10 elastic constants in VASP, 5 runs (99 to 102 atoms): 1,041 to 1,649 s each on 16 vCPUs (AMD EPYC, Intel Xeon).", "HSE06 levels in VASP, 4 runs (99 to 102 atoms): 470 to 1,086 s each on 16 vCPUs (AMD EPYC, Intel Xeon).", "r²SCAN optical spectrum in VASP, 4 runs (99 to 102 atoms): 911 to 1,346 s each on 16 vCPUs (AMD EPYC, Intel Xeon).", "r²SCAN+rVV10 elastic constants in VASP, with no result: 1,177 s on 16 vCPUs (Intel Xeon)."]}